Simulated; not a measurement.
{"formula": "KCdPuBr6", "space_group": "P-31c", "property": "Bader charges", "method": {"name": "r²SCAN+U (U = 1 eV on Pu), with Bader's analysis of the density", "program": "our DFT code", "known_error": "In our tests on over 100 crystals, our DFT code's and VASP's mean charges of an element differed by 0.01 e in the median, and by about 0.3 e at most, in perchlorates, where our DFT code's match a calculation with all the electrons."}, "notes": ["A Bader charge is not an oxidation state: in a salt it's usually smaller, and in an alloy it also counts how the atoms share the space.", "Our own script averages the atoms' charges, and gives any maximum of the density on a bond between two like atoms of a non-metal or metalloid to those atoms.", "The values leave out spin–orbit coupling.", "The remaining notes are on the crystal's structure and ground state.", "With spin–orbit coupling a gap in r²SCAN+U is usually too narrow, so it needn't be nearer the real one than the gap without.", "r²SCAN+U can choose the wrong magnetic order, or give one to a crystal that really has none."], "caution": "The crystal's structure or ground state is in some doubt; see the notes after the results.", "structure": {"cell": {"a": 7.335, "c": 14.202}, "sites": [["K", "2b", 0, 0, 0], ["Cd", "2c", "1/3", "2/3", 0.25], ["Pu", "2d", "2/3", "1/3", 0.25], ["Br", "12i", 0.0106, 0.3705, 0.1359]], "relaxed_in": "r²SCAN+U (U = 1 eV on Pu)", "starting_structure": "a calculated one from the Alexandria database"}, "values": {"mean_charges_e": {"K": 0.87, "Cd": 1.11, "Pu": 1.97, "Br": -0.66}, "mean_basin_volumes_Å3": {"K": 23.3, "Cd": 17.2, "Pu": 21.7, "Br": 42.8}}, "ground_state": {"method": "r²SCAN+U", "program": "our DFT code", "energy_above_hull_meV_per_atom": 23, "magnetic_order": "ferromagnetic", "kind_of_order_is_decided_in_this_method": false}, "notes_on_the_results": {"notes": ["The basins leave out 4% of the cell, where the density is under 0.001 electrons per bohr³.", "The remaining notes are on the crystal's structure and ground state.", "The ground state's moments on plutonium are the spins alone, without the orbital moments that spin–orbit coupling brings. The real moments on plutonium, and their order, may be quite different, or they may vanish.", "The magnetic order is undecided, since the lowest states are too close to rank with confidence. The spins lie 7.3 Å or more apart and hardly couple, so they would be paramagnetic at all but the lowest temperatures.", "An order of the f orbitals strains the crystal by up to 0.2% and shifts atoms by up to 0.02 Å, which is averaged out in the structure that is given."]}, "run_times": {"this_property": ["Our DFT code, r²SCAN+U single point with Bader charges (18 atoms, 60 k-points, spin-polarised): 2.1 min on 16 vCPUs (Intel Xeon)."]}}